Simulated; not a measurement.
{"property": "how strain changes a hop's barrier", "host": "β-Ga2O3", "formula": "Ga2O3", "defect": "an interstitial As", "symbol": "As_i", "method": "Plane-wave PAW DFT, in a supercell of 170 sites with one k-point away from Γ, Gaussian smearing of 0.01 eV and no symmetry, at 0 K and without vibrations, dispersion or spin–orbit coupling. The starts are the lowest form and the highest saddle of the lowest path for long-range travel that a search with elastic bands had found in r²SCAN, without strain and with an older build. r²SCAN relaxed the atoms to 0.005 eV/Å without strain, and to 0.01 at each strain of the series. The saddle, to twice those forces, came from a minimum-mode search that tested its curvature and order once but not its ends, and was mostly followed by relaxations across that mode and our own Newton steps along it. HSE06 and PBEsol each moved the atoms again, without strain. Each method has its own lattice and elastic constants, and its cutoff's middle is 570 eV in r²SCAN, 510 eV in HSE06 and 510 eV in PBEsol. Each relaxed cell was searched for lower electronic states. A strained one starts from the unstrained structure and magnetic order, so another form may come lower under strain. Dipoles come from the stress less the perfect supercell's, averaged over the defect's own symmetry. Charged formation energies have Kumagai and Oba's correction, with r²SCAN's static permittivity and its slope in the strain. Their dipoles take the band edge's own slope, in place of the program's estimated offset. A barrier is a plain difference of energies.", "known_error": "This kind missed its check against measurements. The main methods missed five measured migration volumes, all small, by 93% of their mean size on average. Only one was in a host with a gap, germanium, where r²SCAN has the right sign but over twice the size. No saddle's anisotropy was checked. A migration volume can depend on the supercell's size, mostly in oxides and Ge. In r²SCAN a larger supercell changed 13 of 77 migration volumes by over 10% and 0.5 Å³, with a median of 19% among those. Ten of them were among the 32 in oxides, and two among the five in Ge.", "definitions": "Strain and stress are positive in tension. The conventional cell's a lies along x and its b in the plane of x and y, and tensors are listed as xx, yy, zz, yz, xz and xy. The elastic dipole is minus the formation energy's slope in the strain, with the atoms' chemical potentials fixed. The relaxation volume is that energy's slope in the pressure, where 1 Å³ is 6.24 meV/GPa. It's the crystal's change of volume at a fixed number of sites. An atom's listed neighbours are only its nearest, and may leave out bonds that are over about a tenth longer. A charged defect's values depend on where its electrons go, and have the Fermi level tied to the valence band's top unless they name the conduction band. Where a strain splits either edge, dipoles and slopes take its mean. The barrier is the saddle's energy over the lowest form's, which needn't lie beside it, and leaves out the defect's formation. The migration dipole is the saddle's less the mean over the lowest form's orientations, and a positive migration volume means that pressure raises the barrier. Under biaxial strain the crystal is a film on the named plane with a free face, and under uniaxial stress a bar along the named direction with free sides, both by linear elasticity.", "notes": ["The search for this path had a lower r²SCAN barrier in a larger supercell, so the barrier here, and any rate from it, probably depends on the cell's size.", "Another saddle on the path lay within 0.15 eV of this one, and could become the highest under strain.", "Another form lay within 0.15 eV of the lowest, and could fall below it under strain.", "This charge needn't be the stable one at a given Fermi level.", "Without strain, one such path runs only along one line, or any equivalent one, and the search found none as low that spreads further."], "host_crystal": {"space_group": "C2/m", "a_b_c_Å": {"r²SCAN": [12.256, 3.04, 5.809], "HSE06": [12.279, 3.042, 5.808], "PBEsol": [12.279, 3.047, 5.81]}, "β_in_r²SCAN_degrees": 103.8, "volume_per_atom_Å3": {"r²SCAN": 10.51, "HSE06": 10.53, "PBEsol": 10.56}, "bulk_modulus_GPa": {"r²SCAN": 181, "HSE06": 181, "PBEsol": 168}, "elastic_constants_in_r²SCAN_GPa": {"C11": 243, "C12": 126, "C13": 138, "C15": -20, "C22": 355, "C23": 84, "C25": 13, "C33": 355, "C35": 9, "C44": 55, "C46": 19, "C55": 74, "C66": 99}, "band_gap_eV": {"r²SCAN": 3.02, "HSE06": 4.19, "PBEsol": 2.23}, "gap_under_pressure_meV_per_GPa": {"r²SCAN": 45.0, "HSE06": 46.3, "PBEsol": 45.6}}, "lowest_form": {"charge": 3, "net_spin_μB": 0, "structure_in_r²SCAN": {"point_group_within_0.1_Å": "m", "in_words": "One As has 3 O at 1.76 to 1.78 Å and 1 Ga at 2.36 Å, and lies 0.73 Å from a site of Ga, which in the perfect crystal has 6 neighbours at a mean 2.00 Å. One Ga lies between the sites, with 4 O at 1.87 to 1.93 Å, 1 As at 2.36 Å and 1 Ga at 2.61 Å. The host's other largest moves are Ga by 0.55 Å, O by 0.32 Å and O by 0.31 Å.", "nearest_atoms_Å": ["Ga 0.88 0.00 -0.78", "As -0.88 0.00 0.78", "O -2.51 0.00 0.10", "O -0.69 -1.44 1.81", "O -0.70 1.45 1.80", "O 0.13 1.69 -1.10", "O 0.14 -1.69 -1.10", "O 2.43 0.00 -1.89", "O 1.84 0.00 0.89", "Ga 3.43 0.01 -0.22"]}, "Bader_charges_and_volumes_in_r²SCAN": "As +1.82 e and 10.4 Å³; Ga +1.86 e and 7.9 Å³; the perfect host's Ga +1.99 e and 7.7 Å³; the perfect host's O -1.33 e and 12.4 Å³", "elastic_dipole_eV": {"r²SCAN": [25.6, 21.3, 22.8, 0.0, -0.1, 0.0], "HSE06": [27.0, 22.1, 23.1, 0.0, 0.3, 0.0], "PBEsol": [22.9, 19.7, 21.5, 0.0, 0.3, 0.0]}, "relaxation_volume_Å3": {"r²SCAN": 20.9, "HSE06": 21.7, "PBEsol": 20.6}, "relaxation_volume_with_the_Fermi_level_at_the_conduction_band_Å3": {"r²SCAN": 42.6, "HSE06": 44.0, "PBEsol": 42.6}}, "saddle": {"charge": 3, "net_spin_μB": 0, "structure_in_r²SCAN": {"point_group_within_0.1_Å": "1", "in_words": "One As lies between the sites, with 2 O at 1.70 to 1.82 Å. One Ga lies between the sites, with 3 O at 1.83 to 1.91 Å, 2 O at 2.12 to 2.19 Å and 1 Ga at 2.52 Å. A site of Ga, which in the perfect crystal has 4 neighbours at a mean 1.84 Å, is empty, with 3 O at 1.84 to 1.98 Å and 1 O at 2.16 Å from its middle. The host's other largest moves are Ga by 0.40 Å, Ga by 0.38 Å, O by 0.34 Å and O by 0.30 Å.", "nearest_atoms_Å": ["Ga 0.85 0.24 1.06", "As -1.05 -0.45 -0.83", "O -0.46 0.22 -2.28", "O -2.70 -1.22 -0.96", "O 1.26 1.69 0.02", "O 1.34 -1.29 0.12", "O -1.05 0.27 1.30", "O 2.85 0.23 1.77", "O 0.71 1.60 2.77", "O -2.53 1.47 -0.75", "Ga 1.87 0.21 3.37", "Ga -3.34 0.32 0.60"]}, "Bader_charges_and_volumes_in_r²SCAN": "As +1.72 e and 11.6 Å³; Ga +1.97 e and 7.0 Å³", "elastic_dipole_eV": {"r²SCAN": [12.1, 4.9, 33.7, 1.8, 3.5, 0.4], "HSE06": [12.6, 5.0, 34.1, 1.9, 4.2, 0.4], "PBEsol": [11.0, 3.8, 29.7, 1.3, 2.8, 0.9]}, "relaxation_volume_Å3": {"r²SCAN": 14.1, "HSE06": 14.6, "PBEsol": 13.4}, "relaxation_volume_with_the_Fermi_level_at_the_conduction_band_Å3": {"r²SCAN": 35.8, "HSE06": 36.8, "PBEsol": 35.3}}, "hop": {"largest_moves_between_its_ends": "As by (-0.3, 0.6, 0.1) Å", "barrier_eV": {"r²SCAN": 0.81, "HSE06": 0.98, "PBEsol": 0.57}, "migration_dipole_eV": {"r²SCAN": [-13.4, -16.4, 10.9, 1.8, 3.6, 0.4], "HSE06": [-14.4, -17.0, 11.0, 1.9, 3.9, 0.4], "PBEsol": [-11.9, -15.9, 8.2, 1.3, 2.5, 0.9]}, "migration_volume_Å3": {"r²SCAN": -6.8, "HSE06": -7.2, "PBEsol": -7.2}, "slopes_of_the_barrier": {"meV_per_%_of_biaxial_strain": {"(0 0 1)": {"r²SCAN": 362, "HSE06": 376, "PBEsol": 327}}, "meV_per_%_of_strain_under_uniaxial_stress": {"[1 0 0]": {"r²SCAN": 110, "HSE06": 115, "PBEsol": 92}}}, "classical_rates_with_an_assumed_prefactor_of_1e13_per_s": {"at_400_°C": {"log10_of_hops_per_s": {"r²SCAN": 6.9, "HSE06": 5.6, "PBEsol": 8.8}, "factor_at_1_GPa_of_pressure": {"r²SCAN": 2.1, "HSE06": 2.2, "PBEsol": 2.2}, "range_of_the_methods_in_decades": 3.1}, "at_1000_°C": {"log10_of_hops_per_s": {"r²SCAN": 9.8, "HSE06": 9.1, "PBEsol": 10.8}, "factor_at_1_GPa_of_pressure": {"r²SCAN": 1.5, "HSE06": 1.5, "PBEsol": 1.5}, "range_of_the_methods_in_decades": 1.6}}}, "agreement_of_the_methods": "Each of the defect's volumes and slopes has 3 methods. Of the 7 that aren't close to zero, they agree on every sign, and their range is a median 6% of the largest size.", "series_in_r²SCAN": {"hydrostatic_pressure": {"volume_change_%": [-1.5, 0.0, 1.5], "pressure_GPa": [2.8, 0.0, -2.63], "lowest_form": {"mean_distance_from_As_to_its_3_nearest_O_Å": [1.77, 1.772, 1.774]}, "saddle": {"mean_distance_from_As_to_its_2_nearest_O_Å": [1.766, 1.764, 1.762]}, "barrier_eV": [0.695, 0.812, 0.925]}, "biaxial_strain_on_(0 0 1)": {"strain_%": [-2.0, -1.0, 0.0, 1.0, 2.0], "stress_GPa": [-6.97, -3.54, 0.0, 3.55, 7.05], "volume_change_per_unit_strain": 1.37, "lowest_form": {"mean_distance_from_As_to_its_3_nearest_O_Å": [1.768, 1.77, 1.772, 1.773, 1.773]}, "saddle": {"mean_distance_from_As_to_its_2_nearest_O_Å": [1.752, 1.756, 1.764, 1.78, 1.867]}, "barrier_eV": [0.067, 0.442, 0.812, 1.159, 1.448]}, "uniaxial_stress_along_[1 0 0]": {"strain_%": [-1.0, 0.0, 1.0], "stress_GPa": [-1.54, 0.0, 1.56], "volume_change_per_unit_strain": 0.38, "lowest_form": {"mean_distance_from_As_to_its_3_nearest_O_Å": [1.772, 1.772, 1.772]}, "saddle": {"mean_distance_from_As_to_its_2_nearest_O_Å": [1.757, 1.764, 1.773]}, "barrier_eV": [0.701, 0.812, 0.92]}}, "run_times": ["r²SCAN relaxation and search for lower states of the perfect supercell, in the DFT code (170 atoms): 139 s on 8 vCPUs (AMD EPYC).", "r²SCAN relaxation and search for lower states, in the DFT code (171 atoms): 339 s on 8 vCPUs (AMD EPYC).", "r²SCAN relaxations and searches for lower states under strain of the perfect supercell, in the DFT code, 3 runs (170 atoms): 254 to 506 s each on 8 vCPUs (AMD EPYC).", "r²SCAN relaxations and searches for lower states under strain, in the DFT code (171 atoms): 2,026 s on 8 vCPUs (Intel Xeon).", "r²SCAN saddle search and search for lower states, in the DFT code (171 atoms): 1,104 s on 8 vCPUs (Intel Xeon).", "r²SCAN saddle searches and searches for lower states under strain, in the DFT code (171 atoms): 5,297 s on 8 vCPUs (Intel Xeon).", "HSE06 relaxation and search for lower states of the perfect supercell, in the DFT code (170 atoms): 29 s on one H200.", "HSE06 relaxation and search for lower states, in the DFT code (171 atoms): 30 s on one H200.", "HSE06 saddle search and search for lower states, in the DFT code (171 atoms): 49 s on one H200.", "PBEsol relaxation and search for lower states of the perfect supercell, in the DFT code (170 atoms): 99 s on 8 vCPUs (AMD EPYC).", "PBEsol relaxation and search for lower states, in the DFT code (171 atoms): 328 s on 8 vCPUs (Intel Xeon).", "PBEsol saddle search and search for lower states, in the DFT code (171 atoms): 182 s on 8 vCPUs (Intel Xeon)."]}